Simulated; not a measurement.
{"formula": "InGaSb2", "space_group": "I-42d", "property": "refractive index and optical absorption", "method": {"name": "r²SCAN+rVV10 by independent particles, moved to HSE06's gap, without excitons, local fields, phonons or spin–orbit coupling", "program": "dft", "known_error": "In our test on PbTe, whose gap spin–orbit coupling nearly closes, this method falsely made it a solar cell of 28% efficiency."}, "notes": ["The remaining notes are on the crystal's structure and ground state.", "The ground state's two gaps alone don't show whether spin–orbit coupling has inverted the bands.", "With spin–orbit coupling a gap in r²SCAN+rVV10 is usually too narrow, unless the bands are inverted, so it needn't be nearer the real one than the gap without."], "caution": "Some of these results are doubtful; see the notes after them.", "structure": {"cell": {"a": 6.322, "c": 12.562}, "sites": [["In", "4a", 0, 0, 0], ["Ga", "4b", 0, 0, 0.5], ["Sb", "8d", 0.2729, 0.25, 0.125]], "relaxed_in": "r²SCAN+rVV10", "starting_structure": "a calculated one from the Alexandria database"}, "values": {"refractive_index_at_long_wavelengths": 3.76, "electronic_permittivity": 14.2, "refractive_index_at_589_nm": 5.12, "refractive_index_at_589_nm_by_polarisation": {"across c": 5.21, "along c": 4.96}, "birefringence_at_long_wavelengths": 0.011, "birefringence_at_589_nm": 0.247, "abbe_number": null, "onset_of_direct_absorption_at_1_per_μm_eV": 0.67, "onset_above_band_gap_eV": 0.1, "onset_of_direct_absorption_at_10_per_μm_eV": 1.85, "direct_absorption_at_589_nm_per_μm": 37, "efficiency_of_an_ideal_solar_cell_0.5_μm_thick_by_direct_absorption_percent": 16.4}, "measured": ["Measured on Ga0.5In0.5Sb (alloy, F-43m): electronic permittivity 14.9 (polycrystal, 300 K, infrared reflectivity)."], "ground_state": {"method": "r²SCAN+rVV10", "program": "dft", "energy_above_hull_meV_per_atom": 5, "magnetic_order": "none"}, "notes_on_the_results": {"notes": ["Spin–orbit coupling takes much of HSE06's gap, so this spectrum, which lacks it, may be far from the real one.", "Every transition is moved up by 0.30 eV, which makes the least direct gap 0.57 eV, as in HSE06. That is also its band gap.", "The transition across r²SCAN+rVV10's least direct gap, at Γ, is allowed: its Kane energy 2|p|²/m is 17 eV, as a mean over polarisations. That is summed over the 3 transitions within about 0.03 eV of the lowest.", "The polarisations' onsets lie close together: their spread, from where one reaches 1 per μm to where all do, is 0.01 eV.", "Up to 8 eV, the mean ε₂, smoothed, has peaks of 17 at 2.2 eV and 26 at 4.1 eV.", "Light of 589 nm lies above the direct gap, so the index there is the real part of a complex one, which we haven't tested and which can change fast with the wavelength. The mean index doesn't rise from 656 nm to 486, where it is 4.72 and 3.70, so it has no Abbe number.", "Sunlight (AM1.5G) offers 63.6 mA/cm² above the band gap of 0.57 eV, of which a film 500 nm thick on a mirror, with no reflection at its front, absorbs 58.4. With only the radiative loss of a perfect absorber with that gap, a film's efficiency would be 16.4%. That is as uncertain as the absorption near the edge.", "The shift exceeds the gap that it corrects, so the strength of the absorption near the edge is uncertain.", "Spin–orbit coupling, which is left out, narrows the least direct gap by 0.25 eV, and may move the onsets by as much. A solar cell's efficiency could be far from this one.", "The onsets share the error of HSE06's gap. In our tests on 27 semiconductors to which it gave under 1 eV, HSE06 missed the measured gap by 0.2 eV on average.", "The remaining notes are on the crystal's structure and ground state.", "In r²SCAN+rVV10, a gap as narrow as this crystal's is often half the real one, or less."]}, "run_times": {"this_property": ["HSE06 single point with band energies, 2 runs (8 atoms, 75 k-points): 42 s (bands at 1 k-point) and 49 s (bands at 3 k-points) on 16 vCPUs (AMD EPYC).", "r²SCAN+rVV10 single point with independent-particle optics, 2 runs (8 atoms, 147 k-points): 25 s (1 k-point for the optics, 12 empty bands) and 4.8 min (45 empty bands) on 4 vCPUs (AMD EPYC).", "Together these used 45 vCPU-minutes."]}}